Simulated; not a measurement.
{"formula": "TiTaCrMn", "space_group": "F-43m", "property": "orbital make-up of the electronic states", "method": {"name": "r²SCAN, with Löwdin's projections of the states", "program": "our DFT code", "known_error": "In our tests on 61 crystals, our DFT code and VASP agreed within 0.05 eV on a centre and 1 point on a share nine times in ten, but another choice of orbitals often changes a share by 10 to 60% of itself, and typically moves a centre by 0.1 eV, or by 0.3 for an early metal's d and 0.7 for a metal's p."}, "notes": ["Our DFT code projects the states on free atoms' orbitals, made orthogonal by Löwdin's method, and our own script averages over energy, so counts and shares are approximate.", "A shell's centre is the mean energy of the middle 80% of its filled states, over all its element's atoms, and its marks are the means around their 10% and 90% points. Its count includes its share of the bonds, so a formally empty shell has one too.", "Energies are from the Fermi level, and states are counted down to −12 eV, or −17 for Ti 3d, Ta 5d and Cr 3d. A shell may have gaps between its marks, so its centre is a mean and needn't be a level. Weight in a distant band can pull a mark far out, and the centre too.", "Densities of states are of both spins, and are converged to about 5%, except beside narrow peaks and in dips. Those at the Fermi level are averaged over about 0.1 eV, so beside a steep edge they take in its tail.", "The rest of the states lies in shells that aren't named, such as most elements' outer s, or in no orbital, as between the atoms. Most metals' empty p shells aren't projected on, so their neighbours' counts and shares take in part of that weight.", "These states are calculated without spin–orbit coupling, which would split Ta 5d.", "The remaining notes are on the crystal's structure and ground state.", "r²SCAN puts the magnetic metals Cr, Fe and Co too low in energy beside many of their compounds, so one that has been made can seem unstable, most of all where that element is among its competing phases.", "r²SCAN can give a metal moments that are too large, or that the real one lacks, and can choose the wrong order."], "values": {"filled_shells": {"Ti 3d": {"electrons_per_atom": 2.9, "centre_eV": -1.8, "lower_mark_eV": -3.6, "upper_mark_eV": -0.4}, "Ta 5d": {"electrons_per_atom": 4.1, "centre_eV": -2.3, "lower_mark_eV": -3.7, "upper_mark_eV": -0.8}, "Cr 3d": {"electrons_per_atom": 5.2, "centre_eV": -1.83, "lower_mark_eV": -3.4, "upper_mark_eV": -0.5}, "Mn 3d": {"electrons_per_atom": 5.9, "centre_eV": -1.68, "lower_mark_eV": -3.2, "upper_mark_eV": -0.6}}, "states_at_the_fermi_level_per_eV_per_atom": 0.9, "mean_states_per_eV_per_atom_in_ranges_from_the_fermi_level": {"−1.5 to 0 eV": 1.39, "−0.3 to 0 eV": 0.92, "0 to 0.3 eV": 0.74, "0 to 1.5 eV": 0.71}, "shares_at_the_fermi_level_percent": {"Cr 3d": 33, "Ti 3d": 23, "Mn 3d": 17, "Ta 5d": 13, "the rest": 14}, "states_at_the_fermi_level_per_eV_per_atom_of_its_element": {"Ti 3d": 0.81, "Ta 5d": 0.46, "Cr 3d": 1.19, "Mn 3d": 0.63}}, "structure": {"cell": {"a": 6.107}, "sites": [["Ti", "4a", 0, 0, 0], ["Ta", "4b", 0.5, 0.5, 0.5], ["Cr", "4c", 0.25, 0.25, 0.25], ["Mn", "4d", 0.75, 0.75, 0.75]], "relaxed_in": "r²SCAN", "starting_structure": "a calculated one from the Alexandria database"}, "ground_state": {"method": "r²SCAN", "program": "our DFT code", "energy_above_hull_meV_per_atom": 60, "magnetic_order": "ferromagnetic"}, "notes_on_the_results": {"notes": ["Within 1.5 eV of the Fermi level the density of states, per eV and atom and averaged over about 0.1 eV, is highest (2.28) at −1.30 eV. It stays above half of that from −2.43 to −0.68 eV, which reaches beyond those 1.5 eV. Within 1.5 eV of the Fermi level it is lowest (0.31) at +0.75 eV."]}, "run_times": {"this_property": ["Our DFT code, r²SCAN single point with density of states (4 atoms, 10×10×10 k-mesh, 19×19×19 k-mesh for the density of states, spin-polarised): 70 s on 4 vCPUs (Intel Xeon)."]}}